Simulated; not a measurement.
{"material": "amorphous La₅₂Al₂₁Lu₁₆Sc₁₁ oxide", "family": "amorphous high-κ oxides", "design": {"base": "La", "second": "Sc", "second_percent": 11, "third": "Lu", "third_percent": 16, "fourth": "Al", "fourth_percent": 21, "nitrogen": 0}, "nominal_atomic_percent": {"Al": 8.4, "La": 20.8, "Lu": 6.4, "O": 60.0, "Sc": 4.4}, "method": "The learned potential PET-MAD-S 1.6 cooled 6 melts of about 100 atoms (starting temperature 3800 to 4300 K) at 84 to 95 K/ps, with its pressure corrected to DFT's, to 45% of their starting temperature, and then to 300 K in a few ps. r²SCAN+rVV10 then relaxed each glass's atoms and volume at 0 K. Springs kept the hot anions from pairing. So fast a quench leaves more disorder than a real glass has, and the composition may really crystallise or unmix. VASP then calculated the cells in r²SCAN+rVV10 at one k-point, without spin. A cell counts as relaxed if no force is over 0.15 eV/Å. A learned potential proposes how the ions follow a strain or a field, and directions in which it slides are pinned. That can leave one cell's modulus a fifth too high. The moduli are Voigt's averages, an upper bound. Neighbours are counted within 1.32 times the cation's usual distance to its three nearest anions, and their means are over the cations. The mean bond length averages each kind of bond's median. The formation energy is from the elements' crystals and molecules, whose runs had their own cutoff and k-meshes, with no correction. The electrons' responses are plain r²SCAN's. The spectrum is of independent electrons on a finer mesh, with the empty bands raised by HSE06's shift. Tauc's line is fitted where α is 30,000 to 200,000 per cm, and no gap is given where it ends well below the cells' lowest transitions. The index is at 633 nm, from ε∞ in a finite field, with that spectrum's dispersion.", "check_against_measurements": {"summary": "Against measurements on dense films and bulk glasses of oxides and oxynitrides, this method's mean error, and its root-mean-square error in a change, were: density 1% low and 5% (45 cases); Young's modulus 18% low and 21% (29 cases); index 1% high and 3% (34 cases); dielectric constant κ 3% low and 37% (76 cases); Tauc gap 13% low and 23% (31 cases, and 1 with no value). Over amorphous materials of all sorts, they were 1% high and 2% for 50 bond lengths, and 1% high and 13% for 53 coordination numbers. No formation energy or thermal conductivity was compared.", "properties": {"density": {"bar": "met", "least_change_taken_as_resolved": "12%"}, "Young's modulus": {"bar": "missed, with an error in a change of 21% (23% among films), against a bar of 11% and 64% for predicting no change", "least_change_taken_as_resolved": "26%"}, "refractive index": {"bar": "missed, with an error in a change of 4.1% among films, against a bar of 3.5% and 19% for predicting no change", "least_change_taken_as_resolved": "7%"}, "dielectric constant κ": {"bar": "missed, with an error in a change of 37% (45% among films), against a bar of 15% and 90% for predicting no change", "least_change_taken_as_resolved": "57%"}, "Tauc gap": {"bar": "missed, with an error in a change of 23%, against a bar of 9% and 39% for predicting no change", "least_change_taken_as_resolved": "26%"}, "mean bond length": {"bar": "missed, with an error in a change of 2.7% among films, against a bar of 2% and 22% for predicting no change", "least_change_taken_as_resolved": "4%"}, "mean coordination number": {"bar": "missed, with an error in a change of 13% (15% among films), against a bar of 10% and 69% for predicting no change", "least_change_taken_as_resolved": "17%"}}}, "known_limit": "In the comparison with measurements, five of nine films with much La or Zr had a calculated κ of 1.6 to 1.8 times the measured one, though two of LaLuO₃ had a third too little. So a rise in κ that comes from adding either may not be real.", "density_g_per_cm3": {"mean": 5.914, "standard_error": 0.052, "cells": 6}, "youngs_modulus_gpa": {"mean": 86.437, "standard_error": 3.021, "cells": 6}, "refractive_index": {"mean": 1.986, "standard_error": 0.004, "cells": 4}, "static_dielectric_constant": {"mean": 20.34, "standard_error": 0.741, "cells": 4}, "tauc_gap_ev": {"mean": 5.265, "standard_error": 0.066, "cells": 4}, "mean_coordination": {"mean": 5.858, "standard_error": 0.031, "cells": 6}, "mean_bond_length_angstrom": {"mean": 2.293, "standard_error": 0.006, "cells": 6}, "formation_energy_ev_per_atom": {"mean": -3.614, "standard_error": 0.006, "cells": 6}, "reuss_lower_bound_on_youngs_modulus_gpa": 77.171, "neighbours": {"Al": {"O": {"number": 4.08, "median_distance_angstrom": 1.767}}, "La": {"O": {"number": 6.688, "median_distance_angstrom": 2.479}}, "Lu": {"O": {"number": 5.763, "median_distance_angstrom": 2.216}}, "O": {"Al": {"number": 0.567, "median_distance_angstrom": 1.767}, "La": {"number": 2.322, "median_distance_angstrom": 2.479}, "Lu": {"number": 0.608, "median_distance_angstrom": 2.216}, "Sc": {"number": 0.408, "median_distance_angstrom": 2.079}}, "Sc": {"O": {"number": 5.444, "median_distance_angstrom": 2.079}}}, "spectrum": {"note": "Near and below the gap it includes the defect states that so fast a quench leaves.", "photon_energy_ev": [4.3, 4.8, 5.3, 5.8, 6.3, 6.8, 7.3, 7.8, 8.3], "epsilon_2": [0.0, 0.004, 0.069, 0.351, 1.211, 2.693, 3.93, 4.209, 4.247]}, "notes_on_the_results": {"remarks": ["HSE06's highest filled and lowest empty levels at Γ, which may be a defect's, lie 4.74, 4.73, 4.88, 4.93 eV apart in the cells. It puts the six levels on each side of the gap 1.15 eV further apart, on average, than r²SCAN does.", "Tauc's line is fitted to the cells' mean r²SCAN spectrum of independent electrons, raised by that much, where α is 30,000 to 200,000 cm⁻¹. α first reaches 10,000 cm⁻¹ at 5.40 eV and 100,000 cm⁻¹ at 6.15 eV.", "The cells' own indices are 1.985, 1.988, 1.996, 1.975, and those cells' mean density is 5.939 g/cm³."]}, "run_times": ["melt and quench on the learned potential PET-MAD-S 1.6 (with VASP's single points, to correct its pressure), 6 runs (100 atoms): 6,988 to 11,383 s each on 4 vCPUs (AMD EPYC).", "r²SCAN+rVV10 relaxation in VASP, 6 runs (100 atoms): 1,806 to 10,450 s each on 16 vCPUs (AMD EPYC).", "r²SCAN response to a field in VASP, 4 runs (100 atoms): 2,657 to 5,786 s each on 16 vCPUs (AMD EPYC, Intel Xeon).", "r²SCAN+rVV10 force constants in VASP, 4 runs (100 atoms): 1,900 to 2,926 s each on 16 vCPUs (AMD EPYC).", "r²SCAN+rVV10 elastic constants in VASP, 6 runs (100 atoms): 2,870 to 4,440 s each on 16 vCPUs (AMD EPYC, Intel Xeon).", "HSE06 levels in VASP, 4 runs (100 atoms): 485 to 2,224 s each on 16 vCPUs (AMD EPYC, Intel Xeon).", "r²SCAN optical spectrum in VASP, 4 runs (100 atoms): 1,687 to 4,332 s each on 16 vCPUs (AMD EPYC)."]}